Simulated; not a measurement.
{"formula": "VIr7", "space_group": "Fm-3m", "property": "orbital make-up of the electronic states", "method": {"name": "r²SCAN, with Löwdin's projections of the states", "program": "our DFT code", "known_error": "In our tests on 61 crystals, our DFT code and VASP agreed within 0.05 eV on a centre and 1 point on a share nine times in ten, but another choice of orbitals often changes a share by 10 to 60% of itself, and typically moves a centre by 0.1 eV, or by 0.3 for an early metal's d and 0.7 for a metal's p."}, "notes": ["Our DFT code projects the states on free atoms' orbitals, made orthogonal by Löwdin's method, and our own script averages over energy, so counts and shares are approximate.", "A shell's centre is the mean energy of the middle 80% of its filled states, over all its element's atoms, and its marks are the means around their 10% and 90% points. Its count includes its share of the bonds, so a formally empty shell has one too.", "Energies are from the Fermi level, and states are counted down to −12 eV, or −17 for V 3d. A shell may have gaps between its marks, so its centre is a mean and needn't be a level. Weight in a distant band can pull a mark far out, and the centre too.", "Densities of states are of both spins, and are converged to about 5%, except beside narrow peaks and in dips. Those at the Fermi level are averaged over about 0.1 eV, so beside a steep edge they take in its tail.", "The rest of the states lies in shells that aren't named, such as most elements' outer s, or in no orbital, as between the atoms. Most metals' empty p shells aren't projected on, so their neighbours' counts and shares take in part of that weight.", "These states are calculated without spin–orbit coupling, which would split Ir 5d."], "caution": "The crystal's structure or ground state is in some doubt; see the notes after the results.", "values": {"filled_shells": {"V 3d": {"electrons_per_atom": 3.8, "centre_eV": -2.64, "lower_mark_eV": -6.0, "upper_mark_eV": -0.5}, "Ir 5d": {"electrons_per_atom": 7.9, "centre_eV": -3.96, "lower_mark_eV": -6.9, "upper_mark_eV": -1.1}}, "states_at_the_fermi_level_per_eV_per_atom": 0.66, "mean_states_per_eV_per_atom_in_ranges_from_the_fermi_level": {"−1.5 to 0 eV": 0.82, "−0.3 to 0 eV": 0.58, "0 to 0.3 eV": 0.89, "0 to 1.5 eV": 1.1}, "shares_at_the_fermi_level_percent": {"Ir 5d": 75, "V 3d": 19, "the rest": 7}, "states_at_the_fermi_level_per_eV_per_atom_of_its_element": {"V 3d": 1.0, "Ir 5d": 0.56}}, "structure": {"cell": {"a": 7.659}, "sites": [["V", "4a", 0, 0, 0], ["Ir", "4b", 0.5, 0.5, 0.5], ["Ir", "24d", 0, 0.25, 0.25]], "relaxed_in": "r²SCAN", "starting_structure": "a calculated one from the Alexandria database"}, "ground_state": {"method": "r²SCAN", "program": "our DFT code", "energy_above_hull_meV_per_atom": 18, "magnetic_order": "ferromagnetic"}, "notes_on_the_results": {"notes": ["Within 1.5 eV of the Fermi level the density of states, per eV and atom and averaged over about 0.1 eV, is highest (1.47) at +1.10 eV. Within 1.5 eV of the Fermi level it is lowest (0.58) at −0.20 eV.", "The remaining notes are on the crystal's structure and ground state.", "DFT often gives a metal weak moments that the real one lacks, so this one's may not be real."]}, "run_times": {"this_property": ["Our DFT code, r²SCAN single point with density of states, 4 runs (8 atoms, 15×15×15 k-mesh for the density of states, spin-polarised): from 14 s (8×8×8 k-mesh) to 48 s (12×12×12 k-mesh) on 16 vCPUs (AMD EPYC), summing to 2.0 min."]}}